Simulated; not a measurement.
{"formula": "Bi3RhO7", "space_group": "C222_1", "property": "orbital make-up of the electronic states", "method": {"name": "r²SCAN, with Löwdin's projections of the states", "program": "our DFT code", "known_error": "In our tests on 61 crystals, our DFT code and VASP agreed within 0.05 eV on a centre and 1 point on a share nine times in ten, but another choice of orbitals often changes a share by 10 to 60% of itself, and typically moves a centre by 0.1 eV, or by 0.3 for an early metal's d and 0.7 for a metal's p."}, "notes": ["Our DFT code projects the states on free atoms' orbitals, made orthogonal by Löwdin's method, and our own script averages over energy, so counts and shares are approximate.", "A shell's centre is the mean energy of the middle 80% of its filled states, over all its element's atoms, and its marks are the means around their 10% and 90% points. Its count includes its share of the bonds, so a formally empty shell has one too.", "What a shell has below the lowest energy that is counted, as in the 2s bands of N, O and F, is left out, so its count can be short.", "Energies are from the Fermi level, and states are counted down to −12 eV, or −17 for Bi 6s. A shell may have gaps between its marks, so its centre is a mean and needn't be a level. Weight in a distant band can pull a mark far out, and the centre too.", "Densities of states are of both spins, and are converged to about 5%, except beside narrow peaks and in dips. Those at the Fermi level are averaged over about 0.1 eV, so beside a steep edge they take in its tail.", "The rest of the states lies in shells that aren't named, such as most elements' outer s, or in no orbital, as between the atoms. Most metals' empty p shells aren't projected on, so their neighbours' counts and shares take in part of that weight.", "These states are calculated without spin–orbit coupling, which would split Bi 6p."], "structure": {"cell": {"a": 7.725, "b": 10.521, "c": 7.452}, "sites": [["Bi", "4a", 0.0268, 0, 0], ["Bi", "8c", 0.233, 0.2676, 0.7556], ["Rh", "4a", 0.4998, 0, 0], ["O", "4b", 0, 0.14, 0.25], ["O", "4b", 0, 0.5638, 0.25], ["O", "4b", 0, 0.8578, 0.25], ["O", "8c", 0.1876, 0.3721, 0.0326], ["O", "8c", 0.1991, 0.3775, 0.4696]], "relaxed_in": "r²SCAN", "starting_structure": "a calculated one from the Alexandria database"}, "values": {"filled_shells": {"Bi 6s": {"electrons_per_atom": 1.7, "centre_eV": -9.09, "lower_mark_eV": -11.0, "upper_mark_eV": -1.3}, "Bi 6p": {"electrons_per_atom": 1.2, "centre_eV": -4.8, "lower_mark_eV": -6.4, "upper_mark_eV": -2.1}, "Rh 4d": {"electrons_per_atom": 7.0, "centre_eV": -3.24, "lower_mark_eV": -6.5, "upper_mark_eV": -0.5}, "O 2p": {"electrons_per_atom": 4.9, "centre_eV": -3.72, "lower_mark_eV": -6.7, "upper_mark_eV": -1.4}}, "states_at_the_fermi_level_per_eV_per_atom": 0.46, "mean_states_per_eV_per_atom_in_ranges_from_the_fermi_level": {"−1.5 to 0 eV": 0.41, "−0.3 to 0 eV": 0.5, "0 to 0.3 eV": 0.32, "0 to 1.5 eV": 0.12}, "shares_at_the_fermi_level_percent": {"O 2p": 57, "Rh 4d": 25, "Bi 6s": 14, "Bi 6p": 2, "the rest": 3}, "states_at_the_fermi_level_per_eV_per_atom_of_its_element": {"Bi 6s": 0.24, "Bi 6p": 0.032, "Rh 4d": 1.25, "O 2p": 0.41}}, "ground_state": {"method": "r²SCAN", "program": "our DFT code", "energy_above_hull_meV_per_atom": 44, "magnetic_order": "none"}, "notes_on_the_results": {"notes": ["Within 1.5 eV of the Fermi level the density of states, per eV and atom and averaged over about 0.1 eV, is highest (0.67) at −1.40 eV. Unaveraged, it is under 0.002, as in a gap or a very light band, from about +0.78 to +1.68 eV."]}, "run_times": {"this_property": ["Our DFT code, r²SCAN single point with density of states (22 atoms, 180 k-points, 1,089-point k-mesh for the density of states): 90 s on 16 vCPUs (AMD EPYC)."]}}